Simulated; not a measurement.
{"formula": "C4H8Li2O8", "space_group": "P-1", "property": "doping limits", "method": {"name": "r²SCAN+rVV10 supercells of the charged native defects, at one k-point, corrected for their size, and set against HSE06's band edges", "program": "VASP 6.6.1, with our DFT code for the band edges and the permittivity, and pydefect 0.10.1 for the correction", "known_error": "Where two crystals' limits differed by 0.75 eV or more, the one with the lower value had reached the higher measured carrier density in 26 of 26 p-type pairs, mostly against three oxides, and 36 of 47 n-type ones, and in wide gaps the limits can be too hopeful by 0.7 eV or more."}, "notes": ["A limit is the Fermi level at which the first of these native defects costs nothing, and says nothing of whether a dopant dissolves or is shallow.", "The remaining notes are on the crystal's structure and ground state.", "The gap in r²SCAN+rVV10 is typically 20 to 30% too narrow, by our tests."], "caution": "Some of these results are doubtful; see the notes after them.", "values": {"host_band_gap_eV": 6.45, "p_type_limit_above_valence_band_eV": null, "n_type_limit_below_conduction_band_eV": 2.16, "growth_for_these_limits": "the only one that competing phases leave", "are_only_lower_bounds": true}, "structure": {"cell": {"a": 6.07, "b": 7.18, "c": 8.918, "alpha": 103.93, "beta": 91.16, "gamma": 100.55}, "sites": [["Li", "2i", 0.1472, 0.3957, 0.395], ["Li", "2i", 0.1608, 0.0025, 0.7727], ["H", "2i", 0.0984, 0.2337, 0.1085], ["H", "2i", 0.1371, 0.7062, 0.8523], ["H", "2i", 0.1344, 0.5829, 0.1282], ["H", "2i", 0.2226, 0.1633, 0.5191], ["H", "2i", 0.2565, 0.9187, 0.1267], ["H", "2i", 0.4497, 0.3071, 0.5526], ["H", "2i", 0.4684, 0.4872, 0.1985], ["H", "2i", 0.4582, 0.0728, 0.3495], ["C", "2i", 0.1028, 0.7469, 0.3566], ["C", "2i", 0.2496, 0.6754, 0.2253], ["C", "2i", 0.3807, 0.8447, 0.1669], ["C", "2i", 0.4948, 0.2369, 0.9741], ["O", "2i", 0.0096, 0.1282, 0.6586], ["O", "2i", 0.0128, 0.7554, 0.812], ["O", "2i", 0.1002, 0.6702, 0.4693], ["O", "2i", 0.2851, 0.1837, 0.9679], ["O", "2i", 0.3381, 0.2349, 0.4668], ["O", "2i", 0.3872, 0.5641, 0.2811], ["O", "2i", 0.3858, 0.6446, 0.9132], ["O", "2i", 0.4654, 0.0236, 0.7185]], "relaxed_in": "r²SCAN+rVV10", "starting_structure": "a measured one from the Crystallography Open Database"}, "ground_state": {"method": "r²SCAN+rVV10", "program": "our DFT code", "energy_above_hull_meV_per_atom": 91, "magnetic_order": "none"}, "notes_on_the_results": {"notes": ["The limits are from vacancies of Li, H, C and O; the vacancies of whole H₂O and C₄H₄O₆ groups; interstitial Li, H, C and O; the antisites Li on H, Li on C, Li on O, H on Li, H on C, H on O, C on Li, C on H, C on O, O on Li, O on H and O on C. Of the sites of H, C and O, only three each were calculated. Net charges are in brackets, with any spin. The elements' usual charges are no guide here, so each is taken with its electrons paired at growing charges of both signs, up to one that is too great for it, and beyond 4 only as far as its ions' full charges lead. One that involves only Li keeps its usual charge, though. Unpaired electrons are tried where one of those states has a level for them. A listed state needn't be the defect's stable one anywhere in the gap, and at a high charge may include carriers that the host traps beside it. A defect that rebuilds its bonds in a way that wasn't calculated may cost less, which would make a limit too hopeful. No group was calculated as an interstitial. The supercell has 88 atoms, and its images lie 8.5 Å apart. There, at one mean-value k-point, away from Γ, VASP relaxed 399 defect structures with PBEsol, and then, with r²SCAN+rVV10, each defect's best at each charge that it held. A relaxation stops, often at its first step in the second functional, once it is predicted to gain under 4 meV more in the first or 8 meV in the second, and that gain is counted. One that runs out of steps may have up to 50 meV left. The size correction (after Kumagai and Oba) uses a static permittivity of 3.9 to 4.7 by axis.", "Aligned by the mean electrostatic potential, HSE06's valence-band top lies 0.78 eV below r²SCAN+rVV10's, and its conduction-band bottom 0.55 eV above r²SCAN+rVV10's, whose gap is 5.12 eV with the supercell's settings. The chemical potentials are bounded by the crystal's competing phases, calculated in our DFT code with r²SCAN+rVV10 at 0 K, and by H₂ and O₂ at 1000 K and 1 bar, with free energies from CODATA and the NIST-JANAF tables. Any lower form of its own formula is ignored. These energies put the crystal 91 meV per atom above its competing phases of other formulas, so it is taken as level with them, which narrows the chemical potentials' range or fixes them. No growth is in equilibrium with so unstable a crystal. Its own atoms' chemical potentials are on average 0.09 eV higher than those that are used, and one element's may be many times that, which could shift a limit either way.", "p-type limit: not settled, since the atoms didn't settle around one form of the C vacancy (2+), one form of the O vacancy (2+), one form of H on C (+) and one form of H on O (+), which might pin first. The structures that did settle put it at 1.86 eV or more, counted from the valence-band top into the gap. With the Fermi level at that value, interstitial H (+) costs nothing. This is with chemical potentials, counted from the elements at 0 K, of −2.89 eV for Li, −0.52 eV for H, 0.00 eV for C and −2.17 eV for O, in equilibrium with elemental C, solid H₂O from the Materials Project, solid Li₂CO₃ from the Materials Project and solid LiHCO₃ (structure by analogy). By these energies the crystal can't form from H₂ and O₂ at 1000 K and 1 bar (−0.71 eV for H and −1.10 eV for O). The limit depends on how stable solid LiHCO₃ really is, for which only a predicted structure was used.", "In that growth, with the Fermi level at the valence-band top, the formation energies, in the order in which the donors would pin it, are −1.86 eV for interstitial H (+), −1.85 eV for H on O (+), −1.55 eV for interstitial Li (+), −2.95 eV for the C₄H₄O₆ vacancy (2+), −1.45 eV for the H vacancy (+), −2.71 eV for the C vacancy (2+), −1.22 eV for Li on O (+), −1.20 eV for H on C (+), −1.11 eV for O on H (+), −1.04 eV for the C vacancy (+, spin 1/2), −2.68 eV for Li on C (3+), −1.69 eV for Li on C (2+, spin 1/2), −1.18 eV for O on H (2+, spin 1/2), −0.50 eV for the O vacancy (+, spin 1/2), −0.90 eV for the O vacancy (2+), −0.52 eV for Li on O (2+, spin 1/2), −0.59 eV for C on H (3+), −0.54 eV for Li on O (3+), −0.29 eV for interstitial C (2+), 0.06 eV for C on H (2+, spin 1/2), 0.17 eV for O on C (2+), 0.65 eV for C on Li (2+, spin 1/2), 0.63 eV for C on H (+), 0.98 eV for interstitial C (+, spin 1/2), 3.27 eV for O on Li (3+, spin 1), 2.51 eV for O on Li (2+, spin 1/2), 2.06 eV for Li on C (+), 2.15 eV for O on C (+, spin 1/2), 4.56 eV for C on O (2+), 2.43 eV for C on Li (+), 5.60 eV for interstitial O (2+), 3.51 eV for interstitial O (+, spin 1/2), 4.00 eV for C on O (+, spin 1/2) and 5.07 eV for O on Li (+, spin 1). Where a defect costs more at a greater charge, by these energies it never takes that charge with the Fermi level in the gap. For the H vacancy (3+), the C vacancy (4+), the O vacancy (4+), the H₂O vacancy (2+), the H₂O vacancy (4+), the C₄H₄O₆ vacancy (4+), interstitial H (3+), interstitial C (4+), a lower form of interstitial O (2+), interstitial O (4+), Li on H (2+), Li on H (4+), a lower form of Li on C (+), a lower form of Li on C (3+), a lower form of Li on O (3+), H on Li (2+), H on Li (4+), H on C (3+), H on O (3+), C on Li (3+), a lower form of C on H (+), a lower form of C on O (2+), C on O (4+), C on O (6+), a lower form of O on Li (+, spin 1), O on H (3+) and O on C (4+) there is only a rough estimate from PBEsol, by which each would pin the Fermi level later. Interstitial H (+) has 1 O at 0.98 Å, and one H atom has moved 0.8 Å away from it.", "n-type limit: 2.16 eV, counted from the conduction-band bottom into the gap. With the Fermi level there, the Li vacancy (−) costs nothing. This is in the same growth. The limit depends on how stable solid LiHCO₃ really is, for which only a predicted structure was used.", "In that growth, with the Fermi level at the conduction-band bottom, the formation energies, in the order in which the acceptors would pin it, are −2.16 eV for the Li vacancy (−), −2.08 eV for H on C (−), −1.99 eV for the H vacancy (−), −1.90 eV for O on H (−), −2.88 eV for the C vacancy (2−), −1.36 eV for the C vacancy (−, spin 1/2), −1.21 eV for interstitial H (−), −2.12 eV for interstitial O (2−), 0.05 eV for H on O (−), 0.43 eV for interstitial C (2−), 0.97 eV for Li on C (3−), 0.57 eV for Li on C (−), 3.84 eV for C on Li (3−), 1.97 eV for O on Li (−), 2.73 eV for Li on O (−), 4.28 eV for C on H (−) and 5.20 eV for C on Li (−). Where a defect costs more at a greater charge, by these energies it never takes that charge with the Fermi level in the gap. For the H vacancy (3−), the C vacancy (4−), the O vacancy (2−), the O vacancy (4−), interstitial H (3−), a lower form of interstitial C (2−), interstitial C (4−), interstitial C (−), interstitial O (4−), interstitial O (−), Li on H (2−), Li on H (4−), a lower form of Li on C (−), a lower form of Li on C (3−), Li on C (2−), a lower form of Li on O (−), Li on O (3−), H on Li (2−), H on Li (4−), H on C (3−), H on O (3−), a lower form of C on Li (−), a lower form of C on Li (3−), C on Li (2−), a lower form of C on H (−), C on H (3−), C on O (2−), C on O (4−), O on Li (3−), O on H (3−), O on C (2−), O on C (4−) and O on C (6−) there is only a rough estimate from PBEsol, by which each would pin the Fermi level later. Around the Li vacancy (−), its 5 nearest O (at first 1.98 to 2.15 Å away) move by 0.1 to 0.3 Å outwards, and its nearest H (at first 2.32 Å away) moves about 0.15 Å inwards.", "HSE06 often falls short in a gap this wide. DD-RSH-CAM, a hybrid whose exact exchange follows the crystal's screening in r²SCAN, puts the band edges 9.6 eV apart, by our DFT code and without spin–orbit coupling. In oxides that is often 0.5 eV or more too wide. With its edges in place of HSE06's, the same defects would give an n-type limit of 3.36 eV. That can't be trusted across so large a difference, but the limits from HSE06 are probably too hopeful.", "The C₄H₄O₆ vacancy (3+) is left out, since it doesn't hold that charge here, and takes electrons from the valence band or from distant atoms. The H₂O vacancy (2−), the H₂O vacancy (−), the C₄H₄O₆ vacancy (2−) and the C₄H₄O₆ vacancy (−) are left out, since each doesn't hold that charge here, and gives electrons to the conduction band or to distant atoms. Whether a defect holds a charge was tested only in PBEsol or r²SCAN, so a state that is left out might be held with the Fermi level between r²SCAN's band edge and HSE06's. One of the runs for O on Li (3+, spin 1) gave no usable energy, so a cheaper form may have been missed. A hole or an electron in a wide orbital that is made of a band's own states is taken to move with that band's edge from r²SCAN to HSE06. The formation energies above include that change, which is 1.56 eV for interstitial O (2+)."]}, "run_times": {"this_property": ["Our DFT code, r²SCAN single point, 2 runs (44 atoms): 9 s (36 k-points) and 15 s (120 k-points) on 16 vCPUs (AMD EPYC).", "Our DFT code, r²SCAN single point with band energies, 3 runs (44 atoms, 36 k-points): from 9 s (bands at 15 k-points) to 19 s (bands at 103 k-points) on 16 vCPUs (AMD EPYC), summing to 41 s.", "Our DFT code, HSE06 single point with band energies (44 atoms, 18 k-points, bands at 4 k-points): 2.2 min on 16 vCPUs (Intel Xeon).", "Our DFT code, r²SCAN single point with band energies (44 atoms, 60 k-points, bands at 4 k-points): 13 s on 16 vCPUs (Intel Xeon).", "Our DFT code, r²SCAN DFPT Γ-point phonons, permittivity and Born charges with their ground state (44 atoms, 36 k-points, further k-points of its own for the field's response): 2.7 min on 16 vCPUs (Intel Xeon).", "pydefect, finite-size charge corrections, 453 runs: 1 to 5 s each on 4 vCPUs, summing to 17 min.", "Our DFT code, r²SCAN DFPT permittivity and Born charges with their ground state (44 atoms, 36 k-points, further k-points of its own for the field's response): 34 s on 16 vCPUs (Intel Xeon).", "Our DFT code, RPA@r²SCAN dielectric matrix at one q-point with its ground state (44 atoms, 2 k-points, 1,543 empty bands, 150 eV screening cutoff): 69 s on 16 vCPUs (Intel Xeon).", "Our DFT code, DD-RSH-CAM single point (44 atoms, 18 k-points): 1.8 min on 16 vCPUs (Intel Xeon).", "Our DFT code, DD-RSH-CAM's screened stand-in single point with band energies (44 atoms, 18 k-points, bands at 3 k-points): 2.1 min on 16 vCPUs (Intel Xeon).", "Its runs, timed or not, include those on the perfect crystal, and any on an element, but not those behind its hull of competing phases."]}}